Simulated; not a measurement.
{"series": "Permittivity and gap: perovskite ATiO₃ with 1 Mg for Ti and 2 Ta for Ti in 8 formula units, in the lowest arrangement found, stress-free", "what_changes": "A", "about": "These values are gathered from the members' own records, and the series may have further members that aren't given here. A pair of members is compared in the methods that have both. The methods disagree on it if two put it in opposite orders, each by more than any stated margin, and it's otherwise too close to tell if one is within that margin. Signs are counted likewise. A percentage is null where the mean size is within the margin. Agreement between methods doesn't show that they're right.", "quantities": [{"quantity": "1000 over the mean static permittivity", "methods_and_checks": [{"for": ["Ba"], "about": "DFT in VASP at 0 K, in small ordered cells, from structures that the learned potential PET-MAD proposed. Each functional has its own relaxations. A ferroelectric cell's permittivity is that of one frozen domain. So a dopant or strain that makes it more polar can lower it here, and yet raise it at room temperature, by bringing the Curie point nearer. No such permittivity has a check against measurements. Of the checks against measurements that bear on such cells, r²SCAN+rVV10 passed 2 and missed 3, as the members' records say. It missed the check of changes with doping and alloying. A doped cell is one arrangement in one shape of cell, either of which can decide the sign of a change."}, {"for": ["Ca"], "about": "DFT in VASP at 0 K, in small ordered cells, from structures that the learned potential PET-MAD proposed. Each functional has its own relaxations. A ferroelectric cell's permittivity is that of one frozen domain. So a dopant or strain that makes it more polar can lower it here, and yet raise it at room temperature, by bringing the Curie point nearer. No such permittivity has a check against measurements. Of the checks against measurements that bear on such cells, r²SCAN+rVV10 passed 2 and missed 3, as the members' records say. It missed the check of changes with doping and alloying. A doped cell is one arrangement in one shape of cell, either of which can decide the sign of a change. Undoped CaTiO₃'s permittivity in r²SCAN+rVV10 is about 290 to 590 along its axes, against a measured 170 at room temperature (quoted by Železný and others)."}, {"for": ["Sr"], "about": "DFT in VASP at 0 K, in small ordered cells, from structures that the learned potential PET-MAD proposed. Each functional has its own relaxations. A ferroelectric cell's permittivity is that of one frozen domain. So a dopant or strain that makes it more polar can lower it here, and yet raise it at room temperature, by bringing the Curie point nearer. No such permittivity has a check against measurements. Of the checks against measurements that bear on such cells, r²SCAN+rVV10 passed 2 and missed 3, as the members' records say. It missed the check of changes with doping and alloying. A doped cell is one arrangement in one shape of cell, either of which can decide the sign of a change. Undoped SrTiO₃ is slightly ferroelectric here in r²SCAN+rVV10 and PBEsol, but not in the LDA, so a change that undoes this can raise its permittivity. The real crystal isn't polar even when cold, because of its ions' quantum motion, which is left out here."}], "members": [{"member": "Ba", "note": "As the cell repeats, its added Mg and Ta atoms form endless sheets of sites under 4 Å apart. By formal charges, its ions' shifts give a polarisation in µC/cm² of 14.7 in r²SCAN+rVV10, 14.7 in PBEsol and 11.2 in the LDA. Its own record lists a doubt.", "r²SCAN+rVV10": 16.2, "PBEsol": 14.9, "LDA": 14.0}, {"member": "Ca", "note": "As the cell repeats, its added Mg and Ta atoms form endless sheets of sites under 4 Å apart. By formal charges, its ions' shifts give a polarisation in µC/cm² of 4.6 in r²SCAN+rVV10, 4.9 in PBEsol and 3.6 in the LDA. Its own record lists a doubt.", "r²SCAN+rVV10": 8.6, "PBEsol": 8.4, "LDA": 8.6}, {"member": "Sr", "note": "As the cell repeats, its added Mg and Ta atoms form endless sheets of sites under 4 Å apart. By formal charges, its ions' shifts give a polarisation in µC/cm² of 5.4 in r²SCAN+rVV10, 6.6 in PBEsol and 4.2 in the LDA. Its own record lists a doubt."}]}, {"quantity": "the permittivity between fields of ±1 MV/cm along the most polarisable axis", "methods_and_checks": ["DFT in VASP at 0 K, in small ordered cells, from structures that the learned potential PET-MAD proposed. Each functional has its own relaxations. Of the checks against measurements that bear on such cells, r²SCAN+rVV10 passed none and missed 1, as the members' records say. A doped cell is one arrangement in one shape of cell, either of which can decide the sign of a change."], "members": [{"member": "Ba", "note": "As the cell repeats, its added Mg and Ta atoms form endless sheets of sites under 4 Å apart. Its own record lists a doubt.", "r²SCAN+rVV10": 64.4, "PBEsol": 68.0, "LDA": 59.8}, {"member": "Ca", "note": "As the cell repeats, its added Mg and Ta atoms form endless sheets of sites under 4 Å apart. The field switches it in r²SCAN+rVV10 and PBEsol. Its own record lists a doubt.", "r²SCAN+rVV10": 122.0, "PBEsol": 132.0, "LDA": 99.1}, {"member": "Sr", "note": "As the cell repeats, its added Mg and Ta atoms form endless sheets of sites under 4 Å apart. The field switches it in r²SCAN+rVV10 and PBEsol. Its own record lists a doubt."}]}, {"quantity": "the gap, in eV", "methods_and_checks": ["DFT in VASP at 0 K, in small ordered cells, from structures that the learned potential PET-MAD proposed. Each functional has its own relaxations, but for the hybrids and any G₀W₀, which are on the r²SCAN+rVV10 structures. Of the checks against measurements that bear on such cells, HSE06 passed 1 and missed none, as the members' records say. A doped cell is one arrangement in one shape of cell, either of which can decide the sign of a change."], "members": [{"member": "Ba", "note": "As the cell repeats, its added Mg and Ta atoms form endless sheets of sites under 4 Å apart. Its own record lists a doubt.", "r²SCAN+rVV10": 2.59, "PBEsol": 2.2, "LDA": 2.09, "HSE06": 3.69, "dielectric-dependent hybrid": 3.83}, {"member": "Ca", "note": "As the cell repeats, its added Mg and Ta atoms form endless sheets of sites under 4 Å apart. Its own record lists a doubt.", "r²SCAN+rVV10": 2.77, "PBEsol": 2.39, "LDA": 2.31, "HSE06": 3.93, "dielectric-dependent hybrid": 4.05}, {"member": "Sr", "note": "As the cell repeats, its added Mg and Ta atoms form endless sheets of sites under 4 Å apart. Its own record lists a doubt.", "r²SCAN+rVV10": 2.43, "PBEsol": 2.11, "LDA": 2.05, "HSE06": 3.56, "dielectric-dependent hybrid": 3.68}], "agreement": {"margin": 0.02, "all methods": {"on_each_member's_sign": {"agree": 3, "disagree": 0}, "on_each_pair's_order": {"agree": 3, "disagree": 0}}, "PBEsol against r²SCAN+rVV10": {"on_each_member's_sign": {"agree": 3, "disagree": 0}, "on_each_pair's_order": {"agree": 3, "disagree": 0}, "mean_difference": -0.363, "mean_absolute_difference_as_percent_of_the_mean_size": 14.0, "mean_absolute_difference_in_changes_between_members_as_percent_of_their_mean_size": 20.6}, "LDA against r²SCAN+rVV10": {"on_each_member's_sign": {"agree": 3, "disagree": 0}, "on_each_pair's_order": {"agree": 3, "disagree": 0}, "mean_difference": -0.447, "mean_absolute_difference_as_percent_of_the_mean_size": 17.2, "mean_absolute_difference_in_changes_between_members_as_percent_of_their_mean_size": 35.3}, "HSE06 against r²SCAN+rVV10": {"on_each_member's_sign": {"agree": 3, "disagree": 0}, "on_each_pair's_order": {"agree": 3, "disagree": 0}, "mean_difference": 1.13, "mean_absolute_difference_as_percent_of_the_mean_size": 43.5, "mean_absolute_difference_in_changes_between_members_as_percent_of_their_mean_size": 17.6}, "dielectric-dependent hybrid against r²SCAN+rVV10": {"on_each_member's_sign": {"agree": 3, "disagree": 0}, "on_each_pair's_order": {"agree": 3, "disagree": 0}, "mean_difference": 1.26, "mean_absolute_difference_as_percent_of_the_mean_size": 48.4, "mean_absolute_difference_in_changes_between_members_as_percent_of_their_mean_size": 11.8}}}]}